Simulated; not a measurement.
{"formula": "Hg3Se2S", "space_group": "Cc", "property": "phonon spectrum", "method": {"name": "harmonic phonons by finite displacements in r²SCAN+rVV10", "program": "Our DFT code for the forces and phonopy 4.13 for the interpolation, with our own scripts for the force constants and sums", "known_error": "In our tests of r²SCAN, 11 of 136 crystals with a measured structure had an imaginary mode, and in 7 crystals whose lowest mode was at 20i to 73i cm⁻¹, VASP's lay within 9 cm⁻¹ of it."}, "notes": ["The force constants are from frozen waves at 6 distinct wavevectors, on a superlattice that is at least 14 Å across. The softest waves were calculated again with more k-points.", "The electrons are smeared by 0.15 eV, which weakens any anomaly that comes from the Fermi surface.", "The k-points can move a metal's low modes far: in our tests a denser mesh raised one by half in one metal, and made a large imaginary one real in another.", "A negative frequency is an imaginary one.", "Wavevectors q are in the reciprocal axes of the conventional cell. After ≡ comes the shortest equivalent one.", "The values leave out spin–orbit coupling."], "caution": "Some of these results are doubtful; see the notes after them.", "values": {"has_imaginary_modes": null, "highest_frequency_cm-1": 267, "optical_frequencies_at_gamma_cm-1": [15, 16, 17, 17, 20, 21, 28, 28, 29, 30, 87, 87, 87, 90, 91, 126, 127, 128, 150, 153, 161, 162, 170, 172, 173, 176, 178, 231, 240, 246, 246, 255, 264], "frequencies_at_zone_boundary_cm-1": {"q = (1, 0, 0) ≡ (0, 1, 0)": [7, 7, 16, 16, 17, 18, 20, 21, 26, 26, 30, 30, 66, 67, 87, 88, 89, 98, 140, 142, 150, 152, 154, 165, 168, 169, 169, 170, 173, 175, 231, 244, 246, 247, 256, 264], "q = (1/2, 1/2, 1/2)": [7, 7, 16, 16, 19, 21, 21, 22, 25, 25, 26, 28, 73, 74, 84, 84, 87, 97, 148, 150, 152, 155, 156, 158, 163, 166, 170, 171, 172, 176, 240, 240, 244, 246, 257, 260], "q = (1/2, 1/2, 0)": [15, 16, 18, 20, 20, 21, 25, 26, 26, 27, 28, 30, 68, 69, 86, 87, 88, 90, 140, 150, 153, 157, 161, 164, 164, 166, 170, 172, 174, 176, 232, 240, 249, 252, 255, 266], "q = (1, 0, 1/2) ≡ (0, 1, 1/2)": [16, 16, 19, 19, 22, 22, 24, 24, 27, 27, 28, 28, 78, 78, 80, 80, 88, 88, 152, 152, 158, 158, 160, 160, 166, 166, 170, 170, 173, 173, 239, 239, 249, 249, 259, 259], "q = (0, 0, 1/2)": [16, 16, 17, 17, 18, 18, 20, 20, 27, 27, 30, 30, 67, 67, 87, 87, 90, 90, 142, 142, 143, 143, 160, 160, 168, 168, 171, 171, 178, 178, 240, 240, 250, 250, 258, 258]}, "dispersion_cm-1": {"(ζ, 0, 0)": {"ζ = 0": [0, 0, 0, 15, 17, 17, 17, 20, 21, 28, 28, 29, 30, 87, 87, 87, 90, 91, 126, 127, 128, 150, 153, 161, 162, 169, 172, 173, 176, 178, 231, 240, 246, 246, 255, 264], "ζ = 1/2*": [12, 13, 15, 18, 22, 23, 26, 26, 28, 28, 30, 30, 63, 79, 79, 86, 87, 90, 139, 144, 156, 158, 160, 162, 165, 166, 171, 173, 174, 176, 232, 242, 249, 250, 255, 266], "ζ = 1": [7, 7, 16, 16, 17, 18, 20, 21, 26, 26, 30, 30, 66, 67, 87, 88, 89, 98, 140, 142, 150, 152, 154, 165, 168, 169, 169, 170, 173, 175, 231, 244, 246, 247, 256, 264]}, "(0, ζ, 0)": {"ζ = 0": [0, 0, 0, 15, 17, 17, 17, 20, 21, 28, 28, 29, 30, 87, 87, 87, 90, 91, 126, 127, 128, 150, 153, 161, 162, 169, 172, 173, 176, 178, 231, 240, 246, 246, 255, 264], "ζ = 1/2*": [-16, -2, 8, 12, 19, 20, 22, 23, 25, 28, 30, 34, 38, 83, 85, 87, 91, 96, 131, 137, 150, 150, 156, 159, 164, 166, 169, 172, 175, 176, 231, 241, 246, 247, 255, 264], "ζ = 1": [7, 7, 16, 16, 17, 18, 20, 21, 26, 26, 30, 30, 66, 67, 87, 88, 89, 98, 140, 142, 150, 152, 154, 165, 168, 169, 169, 170, 173, 175, 231, 244, 246, 247, 256, 264]}, "(0, 0, ζ)": {"ζ = 0": [0, 0, 0, 15, 17, 17, 17, 20, 21, 28, 28, 29, 30, 87, 87, 87, 90, 91, 126, 127, 128, 150, 153, 161, 162, 169, 172, 173, 176, 178, 231, 240, 246, 246, 255, 264], "ζ = 1/4*": [7, 9, 12, 15, 16, 19, 21, 22, 27, 28, 30, 31, 38, 82, 87, 87, 90, 90, 132, 133, 146, 149, 150, 161, 161, 169, 172, 174, 175, 179, 236, 239, 246, 249, 255, 264], "ζ = 1/2": [16, 16, 17, 17, 18, 18, 20, 20, 27, 27, 30, 30, 67, 67, 87, 87, 90, 90, 142, 142, 143, 143, 160, 160, 168, 168, 171, 171, 178, 178, 240, 240, 250, 250, 258, 258]}}, "density_of_states": {"bin_width_cm-1": 20, "percent_of_modes": [12, 20, 1, 4, 12, 0, 1, 14, 18, 0, 0, 4, 10, 2], "percent_imaginary": 1.7}, "mean_frequency_cm-1": null, "zero_point_energy_meV_per_atom": null, "vibrational_entropy_J_per_K_mol_atoms": null, "isochoric_heat_capacity_J_per_K_mol_atoms": null}, "structure": {"cell": {"a": 7.42, "b": 12.857, "c": 7.419, "beta": 109.44}, "sites": [["Hg", "4a", 0, 0.0778, 0], ["Hg", "4a", 0.0017, 0.2431, 0.5148], ["Hg", "4a", 0.0131, 0.4165, 0.0179], ["Se", "4a", 0.3795, 0.0848, 0.1369], ["Se", "4a", 0.3805, 0.2529, 0.6354], ["S", "4a", 0.3791, 0.4192, 0.1351]], "relaxed_in": "r²SCAN+rVV10", "starting_structure": "a calculated one from the Alexandria database"}, "ground_state": {"method": "r²SCAN+rVV10", "program": "our DFT code", "energy_above_hull_meV_per_atom": 32, "magnetic_order": "none"}, "notes_on_the_results": {"notes": ["It isn't settled whether any mode is imaginary. Although no mode is imaginary at the wavevectors that were calculated, the interpolation makes 1.7% of the modes between them imaginary, down to 18i cm⁻¹. Calculated directly at q = (1/3, 1/3, 1/3), where it gave 16i, the lowest mode is 14 cm⁻¹. The interpolation dips at q = (0, 2/3, 0), q = (0, 1/2, 1/4), q = (1/2, 0, 1/4), q = (1/4, 3/4, 1/4), q = (1/6, 1/6, 1/6), q = (1/5, 1/5, −1/5), q = (1/3, 0, −1/2), q = (1/4, 1/2, 0) and q = (1/4, 3/4, −1/4) too, where there is no direct result.", "The zone's boundary is listed only where a wave doubles the cell. The softest mode there has 88% of its kinetic energy on Hg and 11% on Se, and moves the atoms mostly along b. Hg moves furthest.", "The sums over the modes don't count as values, since they need every mode to be real, which is in doubt. With every imaginary mode, which is 1.7% of all, taken as a real one of the same size, the sums over the zone give a mean frequency of 116 cm⁻¹, a zero-point energy of 21.5 meV per atom, and at 298 K an entropy of 50.5 and a heat capacity of 24.0 J/(K·mol of atoms). The lowest gap in the spectrum runs from 98 to 126 cm⁻¹.", "It's calculated as a metal, without LO–TO splitting, so if the real crystal has a gap, the top of each band of modes may be too low.", "The dispersion's lines are in the reciprocal axes of the conventional cell, and run from Γ up to the wave that doubles the primitive cell. A point with * is interpolated, which is least sure for the lowest branches, and can make a real mode imaginary. Here the interpolation may well make the lowest modes too soft.", "The remaining notes are on the crystal's structure and ground state.", "The ground state's bands, in r²SCAN+rVV10, touch or overlap only slightly, and that functional can close a real gap."]}, "run_times": {"this_property": ["Our DFT code, r²SCAN+rVV10 single point, 291 runs: from 20 s (12 atoms, 192 k-points) to 3.9 min (36 atoms, 72 k-points) on 16 vCPUs, summing to 9.0 h.", "phonopy, phonon spectrum and thermal properties from given force constants (12 atoms): 2 s on 4 vCPUs (AMD EPYC).", "phonopy, phonon density of states from given force constants (12 atoms): 1 s on 4 vCPUs (Intel Xeon).", "phonopy, phonon dispersion from given force constants (12 atoms): 1 s on 4 vCPUs (Intel Xeon).", "Together these used 144 vCPU-hours."]}}